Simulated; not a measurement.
{"formula": "LiNiUSe3", "space_group": "P2_1/m", "property": "electric field gradients and quadrupole couplings", "method": {"name": "r²SCAN", "program": "our DFT code", "known_error": "In our tests on 74 crystals, none a known magnet or with a U, 83 quadrupole couplings lay typically 10% from the measured ones, but small ones can be far off, and in four salts with nearly degenerate d orbitals Fe's Mössbauer splittings were mostly 1.6 to 3 times too large."}, "notes": ["The gradients are for atoms at rest. Vzz is the tensor's principal value of largest size. A coupling is the size of eQVzz/h, for the isotope's tabulated quadrupole moment Q (Stone, IAEA, INDC(NDS)-0833, 2021). A site's number counts its element's sites in the structure's order.", "Spin–orbit coupling is left out, which can move the gradients at and beside U. In our tests it moved some heavy elements' by next to nothing, and Bi's in Bi₂Se₃ by over half.", "The gradient at Ni is less sure than the known error says. In our repeats of gradients over 0.3 × 10²¹ V/m² that passed our other checks, our DFT code's and VASP's sizes differed by over a quarter at 17 of 48 sites of Ni and 12 of 44 of Ir, against 4% of all others.", "The gradients are those of the magnetic state, whose order, uneven filling of the orbitals or slight distortion can give a site a gradient or an asymmetry that the structure's symmetry forbids. Where it makes a site's atoms differ, the largest is given. An NQR line leaves out the hyperfine field of that order, which would split it.", "The remaining notes are on the crystal's structure and ground state.", "A partly filled 5f shell has several states in r²SCAN, and a calculation can end in one that is up to 0.1 eV per atom above the lowest, with another gap and another ranking of the magnetic orders.", "The ground state's moments on uranium are the spins alone, without the orbital moments that spin–orbit coupling brings. The real moments on uranium, and their order, may be quite different, or they may vanish.", "r²SCAN puts the filled 5f levels of uranium too high and the empty ones too low, which can close a gap, and then makes its magnetic order unreliable.", "Without a U, r²SCAN can turn an insulating sulfide or selenide with moments into a metal, as r²SCAN did GaV₄S₈ in our tests, though most such metals had no gap in HSE06 either.", "r²SCAN can give a metal moments that are too large, or that the real one lacks, and can choose the wrong order."], "caution": "Some of these results are doubtful; see the notes after them.", "values": {"sites": {"Li": {"Vzz_1e21_V_per_m2": -0.03}, "Ni": {"Vzz_1e21_V_per_m2": -5.16, "asymmetry": 0.93, "isotope": "61Ni", "quadrupole_coupling_size_MHz": 20.2, "highest_NQR_line_MHz": 11.5}, "U": {"Vzz_1e21_V_per_m2": null}, "Se1": {"Vzz_1e21_V_per_m2": -2.46, "asymmetry": 0.13}, "Se2": {"Vzz_1e21_V_per_m2": -9.42, "asymmetry": 0.34}, "Se3": {"Vzz_1e21_V_per_m2": 9.95, "asymmetry": 0.01}}}, "structure": {"cell": {"a": 7.884, "b": 3.863, "c": 8.577, "beta": 101.19}, "sites": [["Li", "2e", 0.1481, 0.25, 0.1472], ["Ni", "2e", 0.5778, 0.25, 0.5758], ["U", "2e", 0.6767, 0.25, 0.2398], ["Se", "2e", 0.0881, 0.25, 0.8343], ["Se", "2e", 0.2723, 0.25, 0.4856], ["Se", "2e", 0.5928, 0.25, 0.8608]], "relaxed_in": "r²SCAN", "starting_structure": "a calculated one from the Alexandria database"}, "ground_state": {"method": "r²SCAN", "program": "our DFT code", "energy_above_hull_meV_per_atom": 46, "magnetic_order": "ferrimagnetic", "kind_of_order_is_decided_in_this_method": false}, "notes_on_the_results": {"notes": ["In 10²¹ V/m², Vzz comes out as +19.0 (asymmetry 1.00) at U. That isn't given as a value, since the f shell may be partly filled, and this calculation can't be relied on for which of its orbitals are filled.", "At Ni, Se1, Se2 and Se3, a coarser mesh of k-points may change the gradient by up to a quarter, or by 0.04 × 10²¹ V/m² where it is small.", "At Li the asymmetry comes out as 0.21, with Vzz at 20° to its shortest bond (to Se), and 7Li's coupling and highest NQR line as 0.026 and 0.013 MHz. Only Vzz is given as a value, and it shows only that the gradient is near zero, since in a metal so small a one may be mostly the k-mesh's noise.", "Where the asymmetry is near 1, Vzz's sign and axis say little.", "The remaining notes are on the crystal's structure and ground state.", "The magnetic order is undecided, since the lowest states are too close to rank with confidence."]}, "run_times": {"this_property": ["Our DFT code, r²SCAN single point with electric field gradients (12 atoms, 720 k-points, spin-polarised): 13 min on 32 vCPUs (Intel Xeon).", "Our DFT code, r²SCAN single point with electric field gradients (12 atoms, 360 k-points, spin-polarised): 3.7 min on 16 vCPUs (AMD EPYC).", "Together these used 8.1 vCPU-hours."]}}